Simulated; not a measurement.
{"title": "Selective deposition: binding and first reactions of BuCCH [1-hexyne] on bare Ru(0001)", "notation": "A star marks what is bound to the surface.", "series": [{"series": "Selective deposition: BuCCH [1-hexyne] on each surface", "what_changes": "the surface"}, {"series": "Selective deposition: each inhibitor on bare Ru(0001)", "what_changes": "the inhibitor"}], "method": {"slab": "The slab was cut from the bulk crystal, with 4 atomic layers. The lowest 2 are held at the bulk's places. For this record DFT relaxed all but the 32 held atoms of the slab's 64 (Ru₆₄), in a periodic cell of 10.79 by 10.79 Å at 120° (1.01 nm²) that is 27.5 Å high.", "dft": "Plane-wave PAW DFT, with a cutoff of 510 eV (around which the plane waves fade out), a 3×3 mesh of k-points shifted from Γ by 0.5 and 0.5 of a step, Gaussian smearing of 0.2 eV and a dipole correction. Each gas is one molecule in a box, at the same cutoff. Structures were converged on r²SCAN+rVV10's own forces, to 0.03 eV/Å unless a doubt says otherwise, by our optimiser, in which a learned potential only chooses the next point. Each energy is then a single point with a search for lower electronic states, magnetic ones included. The values in optB88-vdW, rev-vdW-DF2 and RPBE are such single points on r²SCAN+rVV10's structures, and not those methods' own minima or saddles. RPBE has no dispersion term, so can put a state that dispersion binds, as it does a large adsorbed molecule, far too high.", "search_for_poses": "Poses of the whole molecule were proposed by the learned potential PET-MAD-S 1.6.0 and another learned potential, from 240 starts and by brief heating. DFT relaxed 5 of the lowest. The bound state is the lowest that stayed whole, of those and of the reactions' own starts, and a lower one may exist.", "search_for_reactions": "The sorts of reaction were chosen by rule, from the molecule's groups and the face's sites. Each was searched with the potential PET-MAD (PET-MAD-S 1.6, learned from r²SCAN without spin), with D3(BJ) added, from many docked starts at a few sites of each kind and from the lowest poses, by climbing from half-made bonds and by driving them. DFT followed the likeliest paths of the likeliest sorts, going by their tops and by how firmly their products are held. A product is its own path's, and a lower one may lie at another site. A saddle has a negative curvature in DFT, and was followed down on both sides. No barrier was searched for between the gas, the bound state and a path's own start. A lower path, or another reaction altogether, may exist.", "warnings": "The optimiser's points go through the program's interface for dynamics, which can warn of a trajectory's energy whenever the search jumps to an unrelated structure. A real change of electronic state at a given structure shows against its single point, and is then listed as a doubt.", "states": "All of these are r²SCAN+rVV10's, unless a key names another method. An atom's number is its place in the cell, and a bonded neighbour is any atom within about 1.3 times the sum of the covalent radii, which at a saddle can be a mere contact. Energies count from the surface before the step, with any arriving gas far away. An imaginary wavenumber is from DFT's curvature along a direction that the optimiser's model gave, so its size is a lower limit. Where a molecule has no bound empty level, its LUMO is a state of its box. A d band's centre is taken from 10 eV below the Fermi level to 5 eV above. The dipole is the whole cell's, and is positive where its positive end is on top. Lists of vibrations hold the other atoms still, and so can give a smaller imaginary one. Positions are those of the molecule and the atoms that hold it, with the vacuum along +z."}, "known_errors": ["This method's transition states missed our check against measurements: r²SCAN+rVV10 put 18 of 19, mostly of small molecules on silicon and metals, lower against the gas than experiments do, and was off by 0.38 eV on average (76% of their mean size, or 3.7 decades in a rate at 250 °C), and rev-vdW-DF2 by 0.30 eV (59%). A second check judged r²SCAN+rVV10's mean errors by pass marks that we fixed beforehand. Its measurements are mostly of small molecules, and its desorptions mostly of weakly bound ones, near 200 K. The 55 free-energy barriers to desorption from metals were 22% off, mostly too high, which passes, but is no better than guessing one value for all (rev-vdW-DF2 was 30% off, mostly too low, and misses). Without Au and Ag r²SCAN+rVV10's error is 32%, which would miss. The 31 on bare oxides and graphite were 18% off, which passes (rev-vdW-DF2 was 29% off, and misses). The 20 prefactors of desorption were 1.5 decades off, mostly too high, which only just passes, but is no better than guessing one value for all. The 16 free-energy barriers to a first reaction on metals were 26% off, mostly too low, which misses (rev-vdW-DF2 was 26% off, mostly too low, and misses). The 14 free-energy barriers to a layer's decomposition on metals were 51% off, mostly too high, which misses, and is no better than guessing one value for all (rev-vdW-DF2 was 50% off, and misses). The worst was four times too high, in a perfect layer that left its fragments no free site, and 3 more layers gave no value. The 10 chances that a precursor reacts at a collision were 4.2 decades off, too high in 8, which misses, and is no better than guessing one value for all (rev-vdW-DF2 was 4.0 decades off, too high in 8, and misses). About half of those references are our estimates from the dose that saturates a face, whereas the calculation is for its best site. The 12 chances that H₂ or CH₄ reacts at a collision with a metal were 1.6 decades off, too high in 12, which passes (rev-vdW-DF2 was 1.0 decades off, too high in 10, and passes). The 43 full layers' densities were 27% off, which misses. On metals the outcome was right for 42 of 43 molecules that react on heating, and 18 of 27 that leave whole, which misses. Another 5 of its slowest cases hadn't ended. No rate was checked for a precursor of Mo, Ru or Hf, on a native oxide, or for any precursor on a layer.", "In r²SCAN+rVV10, 39 bound states moved by 0.02 eV on average (1% of the binding), and by 0.2 eV at most. The tops of 34 fastest reactions moved by 0.11 eV (11% of the barrier): four were lower by 0.1 to 0.5 eV, and three were higher, the worst by 0.8 and 1.2 eV. Once a slower reaction's top fell by 0.5 eV, which made it the fastest. Both searches share their potentials and their rules for sites, so they can miss the same path.", "Outside the rates, energies are electronic ones, extrapolated to no smearing, with no zero-point, thermal or entropy terms and no spin–orbit coupling. They hold for this slab and coverage, and the slab's size wasn't varied for this case.", "The face is one ideal slab, without steps, defects or impurities other than any that its description names, and it carries one such molecule in each cell.", "These are calculated steps on ideal slabs, and no forecast of whether or where a film grows, even where the methods agree. A rule that we built on such steps called 22 of 50 published cases of selective deposition rightly (44%), where always saying “no selectivity” gets 25."], "binding": {"value": {"quantity": "adsorption energy, which is negative where it binds. With its sign turned it's the barrier to desorption, if none lies in the way of adsorption", "eV": {"r²SCAN+rVV10": -3.71, "optB88-vdW": -3.19, "rev-vdW-DF2": -3.35, "RPBE": -1.83}, "agreement": "The slab's 3 methods with dispersion agree on the sign, and span 0.52 eV, or 14% of r²SCAN+rVV10's value. RPBE, without dispersion, has the same sign as r²SCAN+rVV10."}, "relaxed_poses_above_the_lowest_in_r²SCAN+rVV10_eV": "0.00, 0.02, 0.03, 0.04, 0.05. These are the relaxations' own energies, before any search for a lower magnetic state.", "held_by": "6 bonds between its C and the face's Ru", "shortest_distances_Å": {"its C to the face's Ru": 2.13}, "its_most_stretched_bond": "C–C, by 19%", "states": {"the surface alone": {"bonded_neighbours_Å": {"Ru49": "9 Ru at 2.57 to 2.70", "Ru52": "9 Ru at 2.57 to 2.70"}, "bader_charges_e": {"Ru49": -0.06, "Ru52": -0.06}, "work_function_eV": 5.15, "d_band_centres_from_the_fermi_level_eV": {"Ru49": -1.65, "Ru52": -1.65}, "dipole_e_Å": 0.02}, "the free molecule": {"bonded_neighbours_Å": {"C65": "H71 1.06, C66 1.20"}, "bader_charges_e": {"C65": 0.06}, "homo_lumo_gap_eV": {"r²SCAN+rVV10": 6.46}}, "the bound molecule": {"bonded_neighbours_Å": {"Ru49": "C65 2.13, C66 2.20, 9 Ru at 2.61 to 2.85", "Ru52": "C65 2.13, C66 2.21, 9 Ru at 2.61 to 2.85", "C65": "H71 1.10, C66 1.43, Ru49 2.13, Ru52 2.13, Ru64 2.19"}, "bader_charges_e": {"Ru49": 0.16, "Ru52": 0.15, "C65": -0.48, "sum over the atoms from the gas": -0.67}, "work_function_eV": 4.19, "dipole_e_Å": 0.55}}, "vibrations": {"method": "r²SCAN+rVV10, harmonic, with imaginary wavenumbers written as negative", "moving_atoms": "C6H10", "zero_point_energy_less_the_reactants_eV": -0.03, "wavenumbers_per_cm": [3084, 3080, 3047, 3032, 3026, 3005, 3002, 2995, 2989, 2654, 1483, 1482, 1465, 1463, 1394, 1393, 1362, 1329, 1311, 1264, 1225, 1199, 1191, 1115, 1095, 1060, 1028, 989, 932, 872, 822, 810, 785, 754, 570, 504, 407, 366, 346, 268, 250, 224, 198, 125, 112, 96, 61, 24]}, "positions_Å": "Ru49 1.32 0.84 12.36; Ru52 2.75 -1.61 12.39; Ru53 3.99 0.74 12.36; Ru64 -0.02 -1.57 12.36; C65 1.41 -0.73 13.78; C66 2.64 0.00 13.90; C67 3.20 0.37 15.26; C68 2.44 1.51 15.94; C69 2.70 2.89 15.35; C70 1.98 4.02 16.05; H71 0.89 -1.04 14.69; H72 4.26 0.64 15.18; H73 3.15 -0.53 15.89; H74 1.36 1.31 15.91; H75 2.73 1.54 17.00; H76 2.31 2.87 14.29; H77 3.78 3.08 15.29; H78 2.30 4.10 17.09; H79 0.90 3.86 16.04; H80 2.18 4.98 15.56"}, "reactions": [{"sort": "scission of its C–H bond", "equation": "BuCCH → C₆H₉* + H*, by C–H scission", "reacting_bonds": {"where_the_path's_search_began": "at a C bonded to one C and one H, with the molecule's H brought to a Ru atom bonded to nine Ru, and its C to a Ru atom bonded to nine Ru", "bonds_to_break": ["C65–H71"], "pairs_that_the_search_drew_together": ["H71–Ru55", "C65–Ru51"]}, "outcome": "One saddle was found on the path.", "values": [{"quantity": "barrier, from the bound molecule to the highest saddle", "eV": {"r²SCAN+rVV10": 0.62, "optB88-vdW": 0.69, "rev-vdW-DF2": 0.66, "RPBE": 0.7}, "agreement": "The slab's 3 methods with dispersion span 0.07 eV, or 11% of r²SCAN+rVV10's value."}, {"quantity": "energy of the highest saddle, from the reactants apart", "eV": {"r²SCAN+rVV10": -3.09, "optB88-vdW": -2.5, "rev-vdW-DF2": -2.69, "RPBE": -1.13}, "agreement": "The slab's 3 methods with dispersion agree on the sign, and span 0.59 eV, or 19% of r²SCAN+rVV10's value. RPBE, without dispersion, has the same sign as r²SCAN+rVV10."}, {"quantity": "reaction energy with all the products on the surface, from the reactants apart", "eV": {"r²SCAN+rVV10": -3.86, "optB88-vdW": -3.21, "rev-vdW-DF2": -3.42, "RPBE": -1.84}, "agreement": "The slab's 3 methods with dispersion agree on the sign, and span 0.65 eV, or 17% of r²SCAN+rVV10's value. RPBE, without dispersion, has the same sign as r²SCAN+rVV10."}], "states": [{"state": "the path's start", "is": "a minimum", "energy_eV": -3.68, "lengths_Å": {"C65–H71": 1.1, "H71–Ru55": 2.52, "C65–Ru51": 2.11}, "bonded_neighbours_Å": {"Ru51": "C65 2.11, C66 2.25, 9 Ru at 2.61 to 2.86", "Ru55": "C65 2.19, 9 Ru at 2.59 to 2.79", "C65": "H71 1.10, C66 1.43, Ru51 2.11, Ru56 2.12, Ru55 2.19", "H71": "C65 1.10"}, "bader_charges_e": {"Ru51": 0.15, "Ru55": 0.1, "C65": -0.48, "H71": 0.07, "sum over the atoms from the gas": -0.69}, "work_function_eV": 4.25, "dipole_e_Å": 0.52, "other_bonds_since_the_reactants": "Ru51–C66, Ru52–C66, Ru55–C65, Ru56–C65 and Ru56–C66 formed"}, {"state": "the saddle", "is": "a saddle", "energy_eV": -3.09, "lengths_Å": {"C65–H71": 1.57, "H71–Ru55": 1.69, "C65–Ru51": 2.05}, "imaginary_wavenumber_per_cm": 913, "bonded_neighbours_Å": {"Ru51": "C65 2.05, C66 2.28, 9 Ru at 2.57 to 2.86", "Ru55": "H71 1.69, C65 1.94, 9 Ru at 2.65 to 2.86", "C65": "C66 1.38, Ru55 1.94, Ru51 2.05, Ru56 2.06", "H71": "Ru55 1.69"}, "bader_charges_e": {"Ru51": 0.15, "Ru55": 0.15, "C65": -0.52, "H71": -0.03, "sum over the atoms from the gas": -0.72}, "work_function_eV": 4.28, "dipole_e_Å": 0.5, "other_bonds_since_the_reactants": "Ru51–C66, Ru52–C66, Ru56–C65 and Ru56–C66 formed"}, {"state": "the path's end", "is": "a minimum", "energy_eV": -3.86, "lengths_Å": {"C65–H71": 3.13, "H71–Ru55": 1.82, "C65–Ru51": 2.05}, "bonded_neighbours_Å": {"Ru51": "C65 2.05, C66 2.26, 9 Ru at 2.56 to 2.88", "Ru55": "H71 1.82, C65 1.96, 9 Ru at 2.66 to 2.83", "C65": "C66 1.39, Ru55 1.96, Ru51 2.05, Ru56 2.05", "H71": "Ru55 1.82, Ru59 1.92, Ru54 1.93"}, "bader_charges_e": {"Ru51": 0.16, "Ru55": 0.26, "C65": -0.57, "H71": -0.27, "sum over the atoms from the gas": -1.05}, "work_function_eV": 4.38, "dipole_e_Å": 0.44, "other_bonds_since_the_reactants": "Ru51–C66, Ru52–C66, Ru54–H71, Ru55–C65, Ru56–C65, Ru56–C66 and Ru59–H71 formed"}], "vibrations_at_its_top": {"method": "r²SCAN+rVV10, harmonic, with imaginary wavenumbers written as negative", "moving_atoms": "C6H10Ru", "zero_point_energy_less_the_reactants_eV": -0.17, "wavenumbers_per_cm": [3081, 3053, 3031, 3027, 3013, 2983, 2977, 2915, 2733, 1785, 1479, 1473, 1456, 1440, 1421, 1414, 1394, 1374, 1334, 1314, 1272, 1228, 1211, 1099, 1095, 1074, 1030, 921, 921, 823, 806, 696, 662, 495, 416, 407, 356, 306, 289, 256, 253, 243, 178, 166, 161, 149, 105, 96, 68, 17, -918]}, "positions_Å": {"the saddle": "Ru51 -1.46 5.41 12.36; Ru52 -2.67 7.76 12.35; Ru55 1.40 5.42 12.43; Ru56 -0.02 7.88 12.34; C65 0.02 6.20 13.54; C66 -1.05 6.91 14.03; C67 -1.48 7.17 15.44; C68 -2.42 8.36 15.65; C69 -1.77 9.73 15.52; C70 -2.74 10.86 15.79; H71 1.30 5.50 14.11; H72 -0.58 7.30 16.05; H73 -1.97 6.26 15.79; H74 -3.26 8.28 14.93; H75 -2.87 8.28 16.64; H76 -1.34 9.83 14.49; H77 -0.89 9.79 16.17; H78 -3.09 10.83 16.82; H79 -3.61 10.80 15.13; H80 -2.27 11.84 15.61", "the path's end": "Ru51 -1.46 5.40 12.35; Ru52 -2.66 7.75 12.36; Ru54 2.68 3.12 12.32; Ru55 1.37 5.43 12.44; Ru56 -0.01 7.89 12.34; Ru59 4.04 5.46 12.32; C65 -0.03 6.24 13.55; C66 -1.15 6.95 13.98; C67 -1.57 7.20 15.40; C68 -2.46 8.42 15.63; C69 -1.76 9.76 15.51; C70 -2.67 10.93 15.81; H71 2.69 4.68 13.45; H72 -0.67 7.27 16.02; H73 -2.10 6.30 15.73; H74 -3.32 8.38 14.94; H75 -2.89 8.34 16.64; H76 -1.34 9.86 14.48; H77 -0.87 9.78 16.14; H78 -3.02 10.90 16.85; H79 -3.55 10.91 15.16; H80 -2.16 11.89 15.65"}}], "rates": {"about": "Rates are by transition-state theory, from each named method's energies on r²SCAN+rVV10's structures, with a value for each temperature. The spread is the range of the methods' logarithms. rev-vdW-DF2 and optB88-vdW are close kin, so their agreement shows little. Gases are ideal, with their translation, rigid rotation, symmetry number and spin. Calculated vibrations are r²SCAN+rVV10's harmonic ones, of the whole molecule and of the surface's light atoms that it engages. A small imaginary one counts as real, and any under 50 cm⁻¹ is raised to that. Every site is taken to cover 0.2 nm², to match the calculated one, to ignore its neighbours and to trap each molecule that strikes it while it's empty. Desorption follows from that by detailed balance. “At once” marks a constant over kT/h, about 10¹³ s⁻¹, where this theory fails and no spread is given. A reaction's rate is how fast an unreacted site is converted for good, if that were its only reaction. A product can fall back until its by-product leaves, or until a further step uses it up, which is assumed to take a second. Only the time that a site spends unreacted is counted, so a rate can exceed that step's. An H atom that splits off an arriving molecule on a metal is assumed not to return. The rate includes the wait for a molecule, so it can't exceed the collisions, and methods that all reach that limit may still differ on the barrier. Tunnelling, other conformers and a weakly bound molecule's free gliding are left out, so the spread isn't the whole error. These are single steps on an ideal face, and not rates of growth.", "celsius": [150, 250, 350, 450], "gas_pressure_Pa": 10, "log10_collisions_with_a_site_per_second": [4.5, 4.4, 4.4, 4.3], "the_whole_molecule": {"vibrations": "calculated", "entropy_of_adsorption_J_per_mol_K_at_250_C_and_1_bar": -208, "desorption": {"log10_prefactor_per_second_at_250_C": 19.0, "arrhenius_activation_energy_eV_at_250_C": {"r²SCAN+rVV10": 3.7, "rev-vdW-DF2": 3.34, "optB88-vdW": 3.18}, "log10_rate_constant_per_second": {"r²SCAN+rVV10": [-25.0, -16.6, -10.9, -6.8], "rev-vdW-DF2": [-20.8, -13.1, -8.0, -4.3], "optB88-vdW": [-18.8, -11.6, -6.7, -3.2], "spread": [6.2, 5.0, 4.2, 3.6]}}, "log10_share_of_sites_taken_if_it_did_not_react": {"r²SCAN+rVV10": [0.0, 0.0, 0.0, 0.0], "rev-vdW-DF2": [0.0, 0.0, 0.0, 0.0], "optB88-vdW": [0.0, 0.0, 0.0, 0.0], "spread": [0.0, 0.0, 0.0, 0.0]}}, "reactions": [{"equation": "BuCCH → C₆H₉* + H*, by C–H scission", "note": "By r²SCAN+rVV10 at 150 °C its H could return within a second, so its rate holds only if that H is carried off.", "vibrations": "calculated", "over_its_transition_state_from_the_bound_molecule": {"log10_prefactor_per_second_at_250_C": 13.3, "arrhenius_activation_energy_eV_at_250_C": {"r²SCAN+rVV10": 0.52, "rev-vdW-DF2": 0.55, "optB88-vdW": 0.59}, "log10_rate_constant_per_second": {"r²SCAN+rVV10": [7.1, 8.3, 9.1, 9.7], "rev-vdW-DF2": [6.7, 7.9, 8.8, 9.4], "optB88-vdW": [6.3, 7.6, 8.5, 9.2], "spread": [0.8, 0.7, 0.6, 0.5]}}, "log10_reverse_rate_constant_per_second": {"r²SCAN+rVV10": [4.2, 6.0, 7.2, 8.0], "rev-vdW-DF2": [4.7, 6.4, 7.5, 8.4], "optB88-vdW": [4.8, 6.5, 7.6, 8.4], "spread": [0.6, 0.5, 0.4, 0.4]}, "log10_chance_that_a_colliding_molecule_reacts_before_it_leaves": {"r²SCAN+rVV10": [0.0, 0.0, 0.0, 0.0], "rev-vdW-DF2": [0.0, 0.0, 0.0, 0.0], "optB88-vdW": [0.0, 0.0, 0.0, 0.0], "spread": [0.0, 0.0, 0.0, 0.0]}, "log10_rate_per_site_per_second": {"r²SCAN+rVV10": [4.5, 4.4, 4.4, 4.3], "rev-vdW-DF2": [4.4, 4.4, 4.4, 4.3], "optB88-vdW": [4.4, 4.4, 4.4, 4.3], "spread": [0.1, 0.0, 0.0, 0.0]}}]}, "run_times": ["placing of the adsorbate's starts, by geometry alone: 3 s on 4 vCPUs (Intel Xeon).", "relaxations with a learned potential, and not DFT, 2 runs (80 atoms): 1 to 39 s each on one shared H100.", "anneals by molecular dynamics, and relaxations with a learned potential, and not DFT, 2 runs (80 atoms): 23 to 31 s each on one shared H100.", "search for poses with the learned potential PET-MAD-S 1.6.0 and D3 (80 atoms): 792 s on 16 vCPUs (AMD EPYC).", "r²SCAN+rVV10 relaxation, with the learned potential PET-MAD choosing the steps, 6 runs (64 to 80 atoms): 88 to 296 s each on 16 vCPUs (AMD EPYC, Intel Xeon).", "r²SCAN+rVV10 single point, with a search for lower electronic states, 5 runs (64 to 80 atoms): 621 to 1,795 s each on 16 vCPUs (AMD EPYC, Intel Xeon).", "r²SCAN+rVV10 relaxation of a molecule in the DFT code, with the learned potential PET-MAD choosing the steps (16 atoms): 31 s on 8 vCPUs (AMD EPYC).", "r²SCAN+rVV10 single point of a molecule in the DFT code, with a search for lower electronic states (16 atoms): 55 s on 8 vCPUs (AMD EPYC).", "search for the step's paths with the learned potential PET-MAD and D3(BJ) (80 atoms): 546 s on 32 vCPUs (AMD EPYC).", "r²SCAN+rVV10 search for saddles and their ends in the DFT code, with the learned potential PET-MAD choosing the steps (80 atoms): 1,470 s on 32 vCPUs (AMD EPYC).", "rev-vdW-DF2 single point of a molecule in the DFT code, with a search for lower electronic states (16 atoms): 47 s on 8 vCPUs (Intel Xeon).", "optB88-vdW single point of a molecule in the DFT code, with a search for lower electronic states (16 atoms): 22 s on 8 vCPUs (AMD EPYC).", "RPBE single point of a molecule in the DFT code, with a search for lower electronic states (16 atoms): 26 s on 8 vCPUs (Intel Xeon).", "rev-vdW-DF2 single point, with a search for lower electronic states, 2 runs (64 to 80 atoms): 237 to 417 s each on 16 vCPUs (AMD EPYC).", "optB88-vdW single point, with a search for lower electronic states, 2 runs (64 to 80 atoms): 221 to 1,204 s each on 16 vCPUs (AMD EPYC, Intel Xeon).", "RPBE single point, with a search for lower electronic states, 2 runs (64 to 80 atoms): 198 to 306 s each on 16 vCPUs (AMD EPYC).", "rev-vdW-DF2 single points on 3 structures in the DFT code, with a search for lower electronic states (80 atoms): 783 s on 16 vCPUs (AMD EPYC).", "optB88-vdW single points on 3 structures in the DFT code, with a search for lower electronic states (80 atoms): 825 s on 16 vCPUs (AMD EPYC).", "RPBE single points on 3 structures in the DFT code, with a search for lower electronic states (80 atoms): 859 s on 16 vCPUs (AMD EPYC).", "r²SCAN+rVV10 force constants by finite differences in the DFT code, 13 runs (64 to 80 atoms): 320 to 4,154 s each on 16 vCPUs (AMD EPYC, Intel Xeon).", "r²SCAN+rVV10 force constants by finite differences in the DFT code (16 atoms): 1,044 s on 8 vCPUs (Intel Xeon)."]}